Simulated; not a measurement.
{"formula": "SnGe7", "space_group": "P-43m", "property": "optical response and colour of a metal", "method": {"name": "r²SCAN", "program": "dft", "known_error": "In our tests on 21 metals, its reflectance near 633 nm missed the measured one by 4 percentage points in the median, but by 19 to 28 in copper, TiN and AuAl₂, and in an earlier test by 38 in VN."}, "notes": ["The spectrum is that of independent particles, without local fields or spin–orbit coupling. The free electrons' damping isn't calculated, but taken as 0.1 eV. The transitions between bands are smeared by 0.1 eV, and their lifetimes, which would smooth peaks and dips, are left out.", "A reflectance is a flat surface's at normal incidence, and the colour is that of its mirror reflection in daylight. They and ε are means over polarisations. The film is free-standing and has that mean ε, and the sunlight is AM1.5G. The sphere is far smaller than the wavelength, and a value for a range is a mean over photon energy. The dip is the lowest clear local minimum from 390 to 750 nm, and its place is only rough.", "The remaining notes are on the crystal's structure and ground state.", "r²SCAN puts grey tin, the reference for Sn, about 0.1 eV per atom too far below white tin, the metal (against the real difference in Mehl et al., arXiv:2010.07168). So a metal's formation energy can be about 0.1 eV too high for each Sn atom, as our fit to measured intermetallics also finds, with a wide scatter. That changes its energy above the hull only where elemental Sn is a competing phase."], "caution": "Some of these results are doubtful; see the notes after them.", "values": {"unscreened_plasma_energy_of_free_electrons_eV": null, "lowest_plasmon_eV": null, "interband_onset_eV": null, "reflectance_percent": {"450 nm": 44, "550 nm": 43, "633 nm": 44, "650 nm": 45}, "permittivity_at_633_nm": {"ε1": 16, "ε2": 15}, "dip_in_reflectance": {"wavelength_nm": 490, "reflectance_percent": 42}, "interband_ε2": {"0.5 eV": 3.3, "0.75 eV": 3.4, "1 eV": 3.7, "1.25 eV": 5.4, "1.5 eV": 13, "2 eV": 15, "3 eV": 17, "5 eV": 12}, "colour_CIELAB": {"L*": 72, "a*": 2, "b*": -1, "C*": 2}, "sunlight_absorbed_by_an_opaque_piece_percent": 56, "daylight_through_a_10_nm_film_percent": 28, "absorption_of_a_small_sphere_in_water_um2_per_um3": {"400 to 700 nm": 7.1, "700 to 1350 nm": 1.8}, "mean_interband_ε2_from_800_to_2500_nm": 5.3}, "structure": {"cell": {"a": 5.795}, "sites": [["Sn", "1a", 0, 0, 0], ["Ge", "3c", 0, 0.5, 0.5], ["Ge", "4e", 0.2584, 0.2584, 0.2584]], "relaxed_in": "r²SCAN", "starting_structure": "an ordered model of a disordered alloy, made by putting other elements into a structure from the Materials Project or the Crystallography Open Database and relaxing it with the learned potential PET-OMat"}, "ground_state": {"method": "r²SCAN", "program": "dft", "energy_above_hull_meV_per_atom": 35, "magnetic_order": "none"}, "notes_on_the_results": {"notes": ["In this method it is a semimetal, whose few free carriers depend on how the Fermi level is smeared. Their plasma energy comes out about 0.3 eV, which is too rough to count as a value, and the plasmon gets none either.", "Up to 8 eV, the mean ε₂ of the transitions between bands has a local peak of 29 at 3.8 eV. It is already over 1 at 0.3 eV, the lowest energy that is looked at, so no onset is given.", "The absorption of a small sphere of it in water has no strong, clear peak between 0.5 and 5 eV, but rises to 42 μm² per μm³ by 5 eV. The sphere's plasmon needs ε₁ near −3.5 and a small ε₂.", "The remaining notes are on the crystal's structure and ground state.", "The ground state's bands, in r²SCAN, touch or overlap only slightly, and that functional can close a real gap."]}, "run_times": {"this_property": ["r²SCAN single point with independent-particle optics (8 atoms, 500 k-points, 55 empty bands): 6.0 min on 4 vCPUs (AMD EPYC)."]}}